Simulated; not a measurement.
{"formula": "AgBiS2", "space_group": "R-3m", "property": "point defect", "of": {"defect": "N on S's site"}, "method": {"name": "HSE06 supercell at one k-point, with the atoms held where r²SCAN left them after a search in PBEsol, and corrected for its size", "program": "VASP 6.6.1, with our DFT code for the band gap and the permittivities, and pydefect 0.10.1 for the correction"}, "notes": ["Charges from +1 to −1 were calculated, in a supercell of 48 atoms whose images lie 10.5 Å apart. There, at one mean-value k-point, away from Γ, VASP relaxed twelve defect structures with PBEsol, and then, with r²SCAN, the best at each charge that the defect held. A relaxation stops, often at its first step in the second functional, once it is predicted to gain under 4 meV more in the first or 8 meV in the second, and that gain is counted. One that runs out of steps may have up to 50 meV left. The size correction (after Kumagai and Oba) uses a static permittivity of 34 to 116 by axis.", "Only the nearest neighbours are listed, so longer bonds may be left out.", "A shallow level's depth isn't the hybrid's own, since the model takes its mass and permittivity from the study in r²SCAN.", "The remaining notes are on the crystal's structure and ground state.", "A measured crystal that otherwise matches it is reported with a distortion to a lower symmetry, which the calculated one lacks.", "A real form can lie above another if it is made at high pressure or temperature. DFT can also misrank two forms, as r²SCAN puts rutile above anatase, and hcp Co above bcc.", "r²SCAN puts Cu's and Ag's filled d levels too high, so such a compound's gap is typically 0.6 to 1.1 eV too narrow, and can close.", "With spin–orbit coupling a gap in r²SCAN is usually too narrow, so it needn't be nearer the real one than the gap without."], "caution": "Some of these results are doubtful; see the notes after them.", "structure": {"cell": {"a": 4.027, "c": 19.014}, "sites": [["Ag", "3a", 0, 0, 0], ["Bi", "3b", 0, 0, 0.5], ["S", "6c", 0, 0, 0.2524]], "relaxed_in": "r²SCAN", "starting_structure": "a measured one from the Crystallography Open Database"}, "values": {"host_band_gap_eV": 1.11, "stable_charges": [0, -1], "transition_levels": [{"charges": "0/-1", "above_valence_band_eV": 0.0, "below_conduction_band_eV": 1.11, "kind": "shallow acceptor"}]}, "ground_state": {"method": "r²SCAN", "program": "our DFT code", "energy_above_hull_meV_per_atom": 10, "magnetic_order": "none"}, "notes_on_the_results": {"notes": ["VASP then ran HSE06 on two of the defect's structures and on the perfect cell, with the atoms held. Those are the states that were stable in r²SCAN or might become so, and the hybrid hasn't tested any other charge. The valence-band top is the perfect cell's highest level, moved by r²SCAN's step from its k-point to the true top, and the gap of 1.1 eV is HSE06's by our DFT code. These values leave out spin–orbit coupling, which narrows the ground state's gap by 0.42 eV.", "As the Fermi level rises through the gap, the defect's charge goes from 0 to −1. (0/−1) is shallow: no deeper state of its hole was found, and a hydrogen-like model with a calculated band mass of 0.31 free-electron masses binds it by under 0.01 eV. No positive state was found to be stable in the gap.", "Counting from the valence-band top, the study from r²SCAN's energies, in the same gap, has (0/−1) shallow, under 0.01 eV from the valence-band top by a hydrogen-like model.", "At a charge of −1, it has 1 Ag at 2.20 Å and 3 Bi at 2.26 to 2.30 Å, where S had 3 Ag at 2.79 Å and 3 Bi at 2.84 Å (of which 2 Ag are now 3.49 to 3.54 Å away), and lies 0.8 Å off the site, and one Ag atom has moved 1.6 Å towards the defect's site.", "In HSE06 some of the charge is in a band at a charge of 0, so that state is left out.", "These further numbers aren't settled. A state at a charge of 0 isn't counted, since some of the charge is in a band. If it is counted, then by HSE06's own states, at 0 and −1, (0/−1) lies 0.16 eV inside the valence band. The energy of so spread a hole depends on the cell. At its one k-point, the perfect crystal's highest filled level lies 0.36 eV below the valence-band top, and the hole gains up to 0.12 eV by exchange with itself.", "The remaining notes are on the crystal's structure and ground state.", "The crystal's relaxation began in space group P-3m1 with 12 atoms in the primitive cell, and ended within 0.03 Å of the higher symmetry of space group R-3m.", "The crystal lies 10 meV per atom above another structure of this formula, one from our own calculations in space group P3_121."], "on_the_method": {"known_error": "Only two deep acceptors' levels were checked, which were 0.06 and 0.13 eV deeper than measured."}}, "run_times": {"this_property": ["Our DFT code, r²SCAN single point (4 atoms, 108 k-points): 5 s on 4 vCPUs (AMD EPYC).", "Our DFT code, HSE06 single point with band energies (4 atoms, 196 k-points, bands at 6 k-points): 70 s on 16 vCPUs (AMD EPYC).", "Our DFT code, HSE06 single point (4 atoms, 196 k-points): 15 s on 16 vCPUs (AMD EPYC).", "Our DFT code, r²SCAN single point with band energies (4 atoms, 196 k-points, bands at 4 k-points): 6 s on 4 vCPUs (AMD EPYC).", "Our DFT code, r²SCAN DFPT Γ-point phonons, permittivity and Born charges with their ground state (4 atoms, 196 k-points, 784-point k-mesh for the density and further k-points of its own for the field's response): 71 s on 4 vCPUs (AMD EPYC).", "Our DFT code, r²SCAN DFPT Γ-point phonons with their ground state (4 atoms, 864 k-points): 16 s on 16 vCPUs (AMD EPYC).", "pydefect, finite-size charge corrections, 11 runs: 2 to 3 s each on 4 vCPUs (AMD EPYC), summing to 24 s.", "Its runs, timed or not, include those on the perfect crystal, and the semilocal search for the defect's structures."]}}